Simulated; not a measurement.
{"step": "CCHCHC* → 2 CHC*", "face": "Ru(10-15)", "about": "Part of a network of reactions for the thermal atomic layer deposition of Ru on itself. The slab was cut from the crystal at rev-vdW-DF2's lattice (a = 2.711, c = 4.276 Å), and is 7.2 Å thick, with its lowest 50% of atoms held. It has narrow (0001) terraces, between steps of both close-packed sorts. In rev-vdW-DF2's tests of this slab with Cl, CO and an adatom, a finer k-mesh than the energies' moved an energy of adsorption by up to 0.01 eV (0.6%), a wider cell (where the site was the same) by 0.01 eV (0.6%), and more held layers by 0.13 eV (7.0%), where the percentages are of those energies' mean size.", "method": "Plane-wave PAW DFT in our DFT code. rev-vdW-DF2 made the structures and vibrations, from starts that learned potentials proposed, and r²SCAN+rVV10, optB88-vdW and RPBE are single points on those structures. optB88-vdW is close kin to rev-vdW-DF2, so their agreement shows little, and RPBE has no dispersion, so it binds large fragments too weakly. A star marks what is adsorbed. Each fragment is alone in its cell on a clean face, where a film that grows is crowded and rough. Energies are electronic, with no zero-point energy unless they say so. The slab is Ru80, with its lowest 40 atoms held, in a cell of 1.35 nm² by 22.5 Å, with a dipole correction. Its k-mesh is 2×2 shifted for structures and 3×3 for energies, which are extrapolated from a Gaussian smearing of 0.2 eV. Each energy had a search for lower electronic states. rev-vdW-DF2's also tested for a magnet, and the other methods have spin only where it found one. Wavenumbers are with the slab held still, so by the reduced mass the stretch of a bond to one of its atoms is too low, by up to about half where that atom is much the lighter. Reactants and products are each at their lowest found, and apart, from runs that aren't among those timed here. Atoms count as bonded within 1.22 times the sum of their covalent radii plus 0.1 Å, and hollows of different stacking aren't told apart.", "search": "The learned potential PET-MAD began 18 scans and 40 guesses with the bonds half made, and refined the lowest, which it also tried at 24 other places. Another learned potential climbed from 32 copies of the lowest tops. DFT tried 1 of the lowest paths, and a lower one may exist. Moves between sites and conformers are taken to be faster than the step. One calculator jumped between all these structures, which is the likely cause of any warning on its trajectory's energy.", "known_errors": ["Against 15 barriers of small molecules on Ru, Rh, Ir and NiAl, derived from measurements (three are those of functionals that match molecular beams, one of them RPBE), the mean absolute error was 0.41 eV (46% of the mean size) in rev-vdW-DF2, 0.50 (55%) in r²SCAN+rVV10, 0.35 (39%) in optB88-vdW and 0.16 (18%) in RPBE. On average rev-vdW-DF2 put the 7 from the gas 0.56 eV (77%) too low, the 5 splittings on the surface 0.29 eV (31%) too low and the 3 recombinations 0.28 eV (22%) too high. In rev-vdW-DF2, 29 differences between them of over 0.2 eV (0.87 on average) were 58% off, and 86% had the right sign. So rev-vdW-DF2 missed our pass mark (0.2 eV and 25%, with differences under 50% off and 85% right in sign). RPBE met it. Trends between faces are barely tested. No measured case had a halogen, a precursor or a large ligand, or was on Mo or a silicide.", "A random 162 steps were searched again on PET-MAD alone, about three times as hard and from another seed. In rev-vdW-DF2 its top was over 0.1 eV lower (about 14% of a typical barrier) in 24, and that much higher in 11. Only 10 of the lower ones were converged saddles that lead to the products, and those were at most 0.5 eV lower.", "As a test of the program alone, VASP made r²SCAN+rVV10 single points on the same structures for 1099 steps of smaller fragments without spin. Its barriers differed from our DFT code's by a mean 0.004 eV (0.6% of their mean size), and by at most 0.03."], "outcome": "The top is a saddle that was converged on DFT's forces, with a negative curvature along its mode. DFT relaxations from its two sides gave the structures before and after it. Those could stop at 0.05 eV/Å, so either may be a shelf and no true minimum.", "top_above_the_reactants_eV": {"rev-vdW-DF2": 0.84, "r²SCAN+rVV10": 0.91, "optB88-vdW": 0.84, "RPBE": 0.88, "range": "0.07 eV, 8% of their mean size (0.07 eV without RPBE)"}, "reaction_energy_eV": {"rev-vdW-DF2": -0.54, "r²SCAN+rVV10": -0.63, "optB88-vdW": -0.54, "RPBE": -0.54, "range": "0.09 eV, 16% of their mean size (0.09 eV without RPBE)", "signs": "agree"}, "rates": {"about": "By transition-state theory, at kT/h over the highest in free energy of the top and the two sides, with no tunnelling, diffusion or count of equivalent paths. Where two fragments meet, a constant is per site, and is to be multiplied by both coverages. The adsorbate's atoms vibrate harmonically on a rigid slab, with imaginary modes and those under 50 cm⁻¹ raised to that, which understates the entropy of what is loosely bound.", "°C": [200, 300, 400], "forward": {"rev-vdW-DF2_zero_point_change_to_the_top_eV": -0.1, "rev-vdW-DF2_prefactor_over_the_top_at_300_°C_per_s": "8.2e+12", "log10_rate_constant_per_s": {"rev-vdW-DF2": [5.0, 6.4, 7.5], "r²SCAN+rVV10": [4.2, 5.8, 6.9], "optB88-vdW": [5.0, 6.4, 7.5], "RPBE": [4.5, 6.0, 7.1], "range": [0.8, 0.6, 0.6], "range_without_RPBE": [0.8, 0.6, 0.6]}}, "backward": {"rev-vdW-DF2_zero_point_change_to_the_top_eV": 0.02, "rev-vdW-DF2_prefactor_over_the_top_at_300_°C_per_s": "3.8e+12", "log10_rate_constant_per_s": {"rev-vdW-DF2": [-2.3, 0.3, 2.1], "r²SCAN+rVV10": [-4.0, -1.2, 0.9], "optB88-vdW": [-2.4, 0.2, 2.1], "RPBE": [-2.8, -0.1, 1.8], "range": [1.7, 1.5, 1.2], "range_without_RPBE": [1.7, 1.5, 1.2]}}}, "in_rev-vdW-DF2": {"apart": {"CCHCHC*": "C to 4 Ru; C to 1 Ru (×2); C to 3 Ru", "CHC*": "C to 3 Ru; C to 2 Ru"}, "along_the_path": {"before": {"eV_against_the_top_on_the_structures_mesh": -0.78, "parting_C2–C4_Å": 1.45, "bonded": "C to 3 Ru (×2); C to 1 Ru (×2)"}, "top": {"eV_against_the_top_on_the_structures_mesh": 0.0, "parting_C2–C4_Å": 1.94, "bonded": "C to 3 Ru (×2); C to 1 Ru (×2)"}, "after": {"eV_against_the_top_on_the_structures_mesh": -1.06, "parting_C2–C4_Å": 2.96, "bonded": "C to 3 Ru (×2); C to 2 Ru (×2)"}}, "at_the_top": {"bonds_to_the_slab_Å": {"C1–Ru(s)": [2.04, 2.05, 2.08], "C2–Ru(s)": [2.11], "C4–Ru(s)": [2.1], "C6–Ru(s)": [2.04, 2.05, 2.08]}, "own_bonds_Å": {"C1–C2": 1.43, "C2–H3": 1.1, "C4–H5": 1.1, "C4–C6": 1.43}, "bader_charge_e": -1.29, "bader_charges_e": {"C1": -0.47, "C2": -0.25, "H3": 0.07, "C4": -0.25, "H5": 0.07, "C6": -0.47}, "work_function_eV": {"clean": 4.87, "with_it": 4.67}, "d_band_centre_of_the_bonded_atoms_when_clean_eV": -1.5, "largest_move_of_a_slab_atom_Å": 0.15, "wavenumbers_cm-1": "554i 208 348 375 423 444 460 486 502 524 673 756 1010 1019 1106 1134 2989 2995", "structure_Å": "C1 0.00 0.00 -0.01; C2 1.03 -0.30 0.95; H3 0.96 -0.04 2.02; C4 1.24 -2.22 0.95; H5 1.23 -2.48 2.02; C6 0.30 -2.73 -0.01; Ru(s) 0.45 -1.34 -1.54; Ru(s) 0.16 1.40 -1.48; Ru(s) -1.94 -0.21 -0.62; Ru(s) 2.69 -1.09 -0.08; Ru(s) 0.75 -4.07 -1.48; Ru(s) -1.65 -2.94 -0.62"}}, "run_times": ["a search for a fragment's poses with the learned potential PET-MAD (86 atoms): 736 s on 16 vCPUs (Intel Xeon).", "a search for a step's saddles with the learned potential PET-MAD (86 atoms): 369 s on 16 vCPUs (AMD EPYC).", "rev-vdW-DF2 search for a saddle and its ends in our DFT code, with the learned potential PET-MAD choosing the steps (86 atoms): 399 s on 16 vCPUs (AMD EPYC).", "rev-vdW-DF2 relaxation of a slab in our DFT code (80 atoms): 45 s on 16 vCPUs (AMD EPYC).", "rev-vdW-DF2 single point on a slab in our DFT code, with a search for lower electronic states, 3 runs (80 to 86 atoms): 29 to 444 s each on 16 vCPUs (AMD EPYC).", "r²SCAN+rVV10 single point on a slab in our DFT code, with a search for lower electronic states, 2 runs (80 to 86 atoms): 156 to 373 s each on 16 vCPUs (AMD EPYC).", "optB88-vdW single point on a slab in our DFT code, with a search for lower electronic states, 2 runs (80 to 86 atoms): 54 to 109 s each on 16 vCPUs (AMD EPYC).", "RPBE single point on a slab in our DFT code, with a search for lower electronic states, 2 runs (80 to 86 atoms): 37 to 163 s each on 16 vCPUs (AMD EPYC, Intel Xeon).", "searches for saddles and their ends with a learned potential, and not DFT (86 atoms): 29 s on one shared H100.", "rev-vdW-DF2 force constants of an adsorbate by finite differences in our DFT code (86 atoms): 869 s on 16 vCPUs (AMD EPYC)."]}